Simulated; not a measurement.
{"formula": "SrMg2In4", "space_group": "I4/mmm", "property": "Bader charges", "method": {"name": "r²SCAN, with Bader's analysis of the density", "program": "our DFT code", "known_error": "In our tests on over 100 crystals, our DFT code's and VASP's mean charges of an element differed by 0.01 e in the median, and by about 0.3 e at most, in perchlorates, where our DFT code's match a calculation with all the electrons."}, "notes": ["A Bader charge is not an oxidation state: in a salt it's usually smaller, and in an alloy it also counts how the atoms share the space.", "Our own script averages the atoms' charges, and gives any maximum of the density on a bond between two like atoms of a non-metal or metalloid to those atoms.", "Electrons between the atoms, as in an electride, count as an atom's unless the density has a maximum there."], "caution": "Some of these results are doubtful; see the notes after them.", "structure": {"cell": {"a": 7.902, "c": 5.819}, "sites": [["Sr", "2a", 0, 0, 0], ["Mg", "4d", 0, 0.5, 0.25], ["In", "8h", 0.3047, 0.3047, 0]], "relaxed_in": "r²SCAN", "starting_structure": "a calculated one from the Alexandria database"}, "values": {"mean_charges_e": {"Sr": 1.33, "Mg": null, "In": -0.91}, "mean_basin_volumes_Å3": {"Sr": 20.8, "Mg": 9.3, "In": 34.7}, "electrons_outside_the_atoms_per_formula_unit": null}, "ground_state": {"method": "r²SCAN", "program": "our DFT code", "energy_above_hull_meV_per_atom": 62, "magnetic_order": "none"}, "notes_on_the_results": {"notes": ["The density has maxima away from the nuclei, whose 0.35 electrons per formula unit belong to no atom.", "Some are so faint that a small change of the density could remove them. Mg has +1.33 e with them and about +1.15 without, so its charge is not settled."]}, "run_times": {"this_property": ["Our DFT code, r²SCAN single point with Bader charges (7 atoms, 500 k-points): 26 s on 4 vCPUs (AMD EPYC)."]}}